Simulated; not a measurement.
{"formula": "ZnSeO4", "space_group": "Pnma", "property": "Bader charges", "method": {"name": "r²SCAN, with Bader's analysis of the density", "program": "our DFT code", "known_error": "In our tests on over 100 crystals, our DFT code's and VASP's mean charges of an element differed by 0.01 e in the median, and by about 0.3 e at most, in perchlorates, where our DFT code's match a calculation with all the electrons."}, "notes": ["A Bader charge is not an oxidation state: in a salt it's usually smaller, and in an alloy it also counts how the atoms share the space.", "Our own script averages the atoms' charges, and gives any maximum of the density on a bond between two like atoms of a non-metal or metalloid to those atoms.", "The remaining notes are on the crystal's structure and ground state.", "The gap in r²SCAN is typically 20 to 30% too narrow, by our tests."], "structure": {"cell": {"a": 9.038, "b": 6.732, "c": 4.917}, "sites": [["Zn", "4a", 0, 0, 0], ["Se", "4c", 0.1803, 0.25, 0.4703], ["O", "4c", 0.1233, 0.25, 0.7899], ["O", "4c", 0.3646, 0.25, 0.4358], ["O", "8d", 0.1246, 0.045, 0.3241]], "relaxed_in": "r²SCAN", "starting_structure": "a calculated one from the Materials Project"}, "values": {"mean_charges_e": {"Zn": 1.47, "Se": 3.0, "O": -1.12}, "mean_basin_volumes_Å3": {"Zn": 9.1, "Se": 8.1, "O": 14.4}}, "ground_state": {"method": "r²SCAN", "program": "our DFT code", "energy_above_hull_meV_per_atom": 0, "magnetic_order": "none"}, "run_times": {"this_property": ["Our DFT code, r²SCAN single point with Bader charges (24 atoms, 120 k-points): 40 s on 4 vCPUs (AMD EPYC)."]}}